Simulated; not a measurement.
{"formula": "Cs3BiSe3", "space_group": "P2_13", "property": "band gap under pressure", "method": {"name": "r²SCAN+rVV10, from cells of slightly less and more volume with the shape and atoms relaxed, at 0 K", "program": "dft", "known_error": "In our tests of r²SCAN on nine mostly stiff crystals without moments, the gap's dE/d ln V was on average 1.0 eV from the measured one and its dE/dP 7 meV per GPa, though a soft crystal's error per GPa can be many times that."}, "notes": ["The slopes leave out spin–orbit coupling, which can change them.", "The remaining notes are on the crystal's structure and ground state.", "Without spin–orbit coupling, the gap in r²SCAN+rVV10 of a compound of Pb, Bi or Po can be far wider than the real one, as it is in PbTe and Bi₂Te₃.", "With spin–orbit coupling a gap in r²SCAN+rVV10 is usually too narrow, so it needn't be nearer the real one than the gap without."], "caution": "Some of these results are doubtful; see the notes after them.", "structure": {"cell": {"a": 10.538}, "sites": [["Cs", "4a", 0.0674, 0.0674, 0.0674], ["Cs", "4a", 0.3126, 0.3126, 0.3126], ["Cs", "4a", 0.8239, 0.8239, 0.8239], ["Bi", "4a", 0.5322, 0.5322, 0.5322], ["Se", "12b", 0.0028, 0.2077, 0.3915]], "relaxed_in": "r²SCAN+rVV10", "starting_structure": "a calculated one from the Materials Project"}, "values": {"gap_slope_with_pressure_meV_per_GPa": -1.6, "gap_slope_with_log_volume_eV": 0.02, "least_direct_gap_slope_with_log_volume_eV": 0.06, "hydrostatic_bulk_modulus_GPa": 12.3}, "ground_state": {"method": "r²SCAN+rVV10", "program": "dft", "energy_above_hull_meV_per_atom": 0, "band_gap_eV": 2.32, "band_gap_with_spin_orbit_eV": 2.07, "magnetic_order": "none"}, "notes_on_the_results": {"notes": ["With 2% less and more volume (steps of 0.02 in ln V), and the shape and atoms relaxed, the pressure changes by +0.26 and −0.24 GPa, which is a bulk modulus of 12.3 GPa.", "The r²SCAN+rVV10 gap changes by −1 meV when squeezed and by 0 meV when stretched, so dE/d ln V is 0.02 eV and dE/dP is −1.6 meV per GPa.", "The least direct gap changes by −2 meV when squeezed and by 0 meV when stretched, so its dE/d ln V is 0.06 eV and its dE/dP is −4.6 meV per GPa. The two sides differ, so that slope is rough.", "A slope of under 1 eV in the volume is within the method's error, so even its sign is unsure.", "The remaining notes are on the crystal's structure and ground state.", "The ground state's band edges weren't searched for again with spin–orbit coupling, so its gap with that may be too wide."]}, "run_times": {"this_property": ["r²SCAN+rVV10 relaxation in a fixed cell, 3 runs (28 atoms, 32 k-points): from 18 s (1 step) to 49 s (5 steps) on 16 vCPUs (AMD EPYC), summing to 1.9 min.", "r²SCAN+rVV10 single point with band energies, 3 runs (28 atoms, 3×3×3 k-mesh, bands at 28 k-points): 40 to 51 s each on 16 vCPUs (AMD EPYC), summing to 2.2 min.", "Together these used 66 vCPU-minutes."]}}